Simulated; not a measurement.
{"formula": "Gd5Fe2B6", "space_group": "R-3m", "property": "surface energy and work function", "of": {"face": "(0 0 0 1)", "termination": "half a plane of Gd, with 2 Gd at 2.00 Å beneath it as cut"}, "method": {"name": "r²SCAN on a slab", "program": "dft", "known_error": "In our r²SCAN tests on four faces of Fe and Ni, work functions were 0.25 to 1.0 eV too low, and Fe's mean surface energy matched measurement; other magnets' are untested."}, "notes": ["The slab was started in the crystal's magnetic order, and no other was tried at the face.", "The surface stress is rough: in our test on one face of a metal, it went from 0.8 to 1.9 N/m with the mesh and the thickness.", "The moments are sizes, for each element's outermost atoms, however deep those lie. Each is within a sphere whose radius is about 0.4 of its atom's shortest bond, so a change in that bond at the face changes the value by that alone.", "The cut leaves half of one plane on each side, and a face that ends in a whole plane can have very different values.", "The cut breaks 23.6 Gd–Gd (3.71 Å) and 3.9 Gd–Fe (2.87 Å) bonds per nm², for the two new faces together.", "The slab is bare and stoichiometric. A learned potential (PET-OMat, with Tb for Gd) chose its cut and starting positions, from which r²SCAN relaxed it. A reconstruction may have been missed, and no other thickness was tried.", "The remaining notes are on the crystal's structure and ground state.", "r²SCAN can give a metal moments that are too large, or that the real one lacks, and can choose the wrong order."], "structure": {"cell": {"a": 5.421, "c": 23.984}, "sites": [["Gd", "3a", 0, 0, 0], ["Gd", "6c", 0, 0, 0.2501], ["Gd", "6c", 0, 0, 0.4165], ["Fe", "6c", 0, 0, 0.1196], ["B", "18g", 0.333, 0, 0.5]], "relaxed_in": "r²SCAN", "starting_structure": "a calculated one from the Open Quantum Materials Database", "slab": {"atoms": 52, "thickness_A": 16.0, "surface_cell": {"a": 5.42, "b": 9.39, "gamma": 90.0}}}, "values": {"surface_energy_J_per_m2": 0.93, "work_function_eV": 2.95, "tensile_surface_stress_averaged_over_directions_N_per_m": 1.0, "outer_atoms_move_out_from_slab_middle_A": {"Gd": -0.21}, "moment_within_spheres_of_topmost_atoms_μB": {"Gd": 7.42, "Fe": {"least": 1.37, "greatest": 2.04}}, "their_moment_within_spheres_in_the_crystal_μB": {"Gd": 7.36, "Fe": 1.71}}, "ground_state": {"method": "r²SCAN", "program": "dft", "energy_above_hull_meV_per_atom": 0, "magnetic_order": "ferrimagnetic"}, "notes_on_the_results": {"notes": ["Another cut of this face gives 0.85 J/m², as the mean of its two sides."]}, "run_times": {"this_property": ["The learned potential PET-OMat, first guess at the structure, which DFT may not use (13 atoms): 9 s on 4 vCPUs (AMD EPYC).", "The learned potential PET-OMat, screening and relaxations of candidate slabs, 3 runs (at most 96 atoms): from 78 s (1 face) to 5.8 min (14 faces) on 16 vCPUs (AMD EPYC), summing to 8.5 min.", "r²SCAN relaxation in a fixed cell, 5 runs (spin-polarised, cell with vacuum): from 88 s (26 atoms, 49 k-points, 5 steps) to 14 min (78 atoms, 20 k-points, 7 steps) on 16 vCPUs, summing to 38 min.", "r²SCAN relaxation in a fixed cell (78 atoms, 20 k-points, spin-polarised, cell with vacuum, 11 steps): 30 min on 32 vCPUs (Intel Xeon).", "r²SCAN single point, 12 runs (spin-polarised): from 64 s (13 atoms, 900 k-points) to 26 min (78 atoms, 35 k-points, cell with vacuum) on 16 vCPUs, summing to 1.7 h.", "Together these used 55 vCPU-hours.", "These runs were for 6 cuts of its faces together."]}}